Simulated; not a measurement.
{"formula": "I", "space_group": "Cmce", "property": "sound speeds, the Debye temperature, and rough estimates of the thermal conductivity", "method": {"name": "Christoffel's equation for sound, starting from the crystal as relaxed in r²SCAN+rVV10", "program": "dft", "run_in": "r²SCAN+rVV10", "by_quantity": ["Debye temperature, longitudinal speed of sound, transverse speed of sound: r²SCAN+rVV10, from the elastic constants"], "in_general": "The elastic constants, from strained cells in the ground state's own method, give the speeds and the Debye temperature. Cahill's model gives the conductivity of a glass, and Slack's formula a rough one for the crystal, with no scattering calculated and the anharmonicity guessed from Poisson's ratio. In our test on 51 measured crystals, with r²SCAN's elastic constants, Slack's was typically off by a factor of 2.6, either way. The ground state's own program gives the stresses. Our own scripts fit the elastic constants to them, and apply the published formulas.", "caveats": ["Its strongest bonds join up in one direction at most, so the forces between its chains, molecules, ions or lone atoms set most of its speeds. Vibrations, which are left out, would soften those forces. Cahill's model counts every atom, and so can be too high for a crystal of stiff molecules."]}, "notes": ["Its strongest bonds join up in one direction at most, so the forces between its chains, molecules, ions or lone atoms set most of its speeds. Vibrations, which are left out, would soften those forces. Cahill's model counts every atom, and so can be too high for a crystal of stiff molecules."], "values": {"longitudinal_sound_speed_of_a_polycrystal_in_km/s": 2.27, "shear_sound_speed_of_a_polycrystal_in_km/s": 1.34, "Debye_mean_of_the_sound_speeds_in_km/s": 1.35, "highest_sound_speed_in_any_direction_in_km/s": 3.37, "lowest_sound_speed_in_any_direction_in_km/s": 0.85, "acoustic_impedance_of_a_polycrystal_in_MRayl": 11.7, "Debye_temperature_from_the_elastic_constants_in_K": 117, "least_lattice_thermal_conductivity_at_300_K_by_Cahill's_model_in_W/(m_K)": 0.23, "lattice_thermal_conductivity_at_300_K_by_Slack's_formula_in_W/(m_K)": 1.5}, "structure": {"cell": {"a": 7.337, "b": 4.545, "c": 9.757}, "sites": [["I", "8f", 0, 0.1622, 0.1207]], "relaxed_in": "r²SCAN+rVV10", "starting_structure": "a measured one from the Crystallography Open Database"}, "notes_on_the_results": {"notes": ["Sound, from the elastic constants by the DFT code's r²SCAN+rVV10: in a polycrystal 2.27 km/s lengthwise and 1.34 in shear, from a bulk modulus of 14.2 GPa, a shear modulus of 9.3 GPa and a density of 5.18 g/cm³. Its acoustic impedance is 11.7 MRayl.", "The three waves' speeds in km/s are 1.92, 1.20 and 0.86 along a; 2.37, 2.14 and 1.20 along b; 2.94, 2.37 and 0.86 along c. Over all directions they range from 0.85 to 3.37.", "Debye temperature: 117 K, from a mean speed of 1.35 km/s, which is over the single crystal's directions and weights the slowest waves most.", "Cahill's model gives 0.23 W/(m K) at 300 K for the conductivity that its lattice would have as a glass, which is roughly the least that it could have.", "Slack's formula gives 1.5 W/(m K) at 300 K, for 4 atoms in the primitive cell and a Grüneisen parameter of 1.42, which is only guessed from Poisson's ratio, 0.23. No scattering of phonons was calculated."]}, "run_times": {"this_calculation": ["r²SCAN+rVV10 relaxation in a fixed cell for the elastic constants, 3 runs (4 atoms, 147 k-points, 3 steps): 10 to 24 s each on 16 vCPUs (AMD EPYC), summing to 54 s.", "r²SCAN+rVV10 relaxation in a fixed cell for the elastic constants, 4 runs (4 atoms, 147 k-points): from 17 s (1 step) to 60 s (4 steps) on 4 vCPUs, summing to 2.8 min.", "Together these used 25 vCPU-minutes."]}}